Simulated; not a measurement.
{"defect": "interstitial H", "place": "2.7 Å into the amorphous SiO₂ from interface 3, the second interface of SiO₂ with ZrO₂", "stack": "ZrO₂/SiO₂ on Si(001)", "series": ["interstitial H in a stack of ZrO₂/SiO₂ on Si(001), by its depth at interface 3, the second interface of SiO₂ with ZrO₂"], "model": "The clean cell has 289 atoms and is 10.9 × 10.9 Å in the plane. It repeats 16 Å of Si, 6 Å of amorphous SiO₂, 10 Å of amorphous ZrO₂ and 6 Å of amorphous SiO₂, with no vacuum. The cell is a periodic stack of 16 Å of Si(001), at its own r²SCAN lattice in the plane, and 10 Å of amorphous ZrO₂, of about 5.5 g/cm³, with 6 Å of amorphous SiO₂ between them on each side. The channel's two faces have 24 Si–O and 4 Si–H bonds, and 2 Si–Si between their own atoms. The film has just enough oxygen to close every shell. The learned potentials NEP89 and PET-MAD melted the film and cooled it over about 160 ps, with restraints that kept the faces' chosen bonds, the layers and a small dipole, and kept it from crystallising. It was chosen from several such quenches for a clean gap and a weak field in the channel, in r²SCAN, as HfO₂/SiO₂ on Si(001), whose elements were then changed. r²SCAN made and undid 12 defects in it, to let it settle, and relaxed its atoms and its period. A real interface has many local structures, and this is only one model.", "method": "Plane-wave PAW DFT in our DFT code, with waves that fade out about a cutoff of 510 eV and end at 561, the one k-point (¼, ¼, ¼) and 0.01 eV of Gaussian smearing. The meta-GGA r²SCAN and the screened hybrid HSE06 each relaxed all the atoms, at a fixed lattice. The learned potential PET-MAD, which knows no charge, relaxed 70 starts near this site and proposed 30 forms. Rough neutral single points, and then the relaxed states' orbitals, suggested which charges could be stable with the Fermi level between about -1.6 and 2.7 eV on HSE06's scale below. No charge past ±4 was tried, nor past ±2 in a cell that differs from the clean one only by an O atom or an added H. r²SCAN relaxed the likeliest forms, and some that were built by rule, with the charge +1, 0 or −1. In each charge that it held, it also relaxed any new form among the lowest two that another learned potential found from those forms and 32 or more distortions. That search had two rounds, whose starts and forms are counted together, repeats included. The second had more and other distortions, and handed up to twice as many forms to r²SCAN. HSE06 relaxed the lowest of them and further starts, with the charge +1 or −1. Each charge's lowest state was then solved again, in every functional, with a free spin and a search for lower electronic states. A charge counts only if it stays at the defect. Its periodic images are removed by this study's own solution of Komsa and Pasquarello's model, with a Gaussian charge and a fitted dipole between layers of calculated permittivity, lined up at the far atoms. As a check, HSE06 relaxed each state again in a cell of twice the area, without that search. A layer's band edges are calculated apart, in the same functional on a k-mesh, and lined up by the potential at its inner atoms. They are the bulk material's, and lack a thin layer's confinement, though a monolayer's are those of the lone sheet. A crystal's have r²SCAN's shift from spin–orbit coupling, which nothing else has, and a glass's lie in the tails of its bands. No energy has vibrations or temperature.", "known_errors": "Against 10 measured levels of dangling bonds at Si and SiC under SiO₂, HSE06 was 0.58 eV off on average (28% of the gap). That failed our check, as it did no better between like cases than predicting no change. On Si its +1/0 levels were on average 0.31 eV too low (28%), and its 0/−1 levels 0.13 eV too high (12%). On SiC those of a C adatom over a second-layer C, which may not be the measured centre, were 2.01 eV too high (62%). Against 46 measured levels of main-group defects in bulk crystals, placed in the middle of such stacks' channels, HSE06 gave a value for 43, and was 0.13 eV off on average (7% of the gap). That missed our marks, but beat predicting no change between like cases. Against 24 measured levels of transition metals placed likewise, HSE06 was 0.18 eV off on average (13% of the gap). That passed our check. Against 9 measured levels in insulators, which are less surely assigned, HSE06 gave a value for 7, and was 0.54 eV off on average (8% of the insulator's calculated gap), mostly too low. That missed our marks, but beat predicting no change between like cases. Against 36 measured valence offsets at insulators, HSE06 was 0.73 eV off on average (36% of their size), mostly too low. That missed our marks, but beat predicting no change between like cases. HSE06's isotropic hyperfine couplings were a median of 22% from 9 measured ones. That missed our marks, but beat predicting no change between like cases. This stack's HSE06 barrier for holes from Si into amorphous SiO₂, as a mean over its interfaces, is 0.61 eV (14%) under the median of 4 laboratories' measurements. This stack's HSE06 barrier for electrons from the valence edge of Si into amorphous SiO₂, as a mean over its interfaces, is 0.63 eV (15%) under the median of 2 laboratories' measurements. A 4×4 k-mesh moved r²SCAN's formation energies of seven defects by up to 0.03 eV (about 1%) in a stack on Si that is 12 Å wide, and a Si vacancy's by 0.18 eV (about 5%) in one of 11 Å. The search for forms had one round unless the method says two, and it can miss a lower one, above all in a glass. After one round, a harder search put some charge over 0.1 eV lower in r²SCAN in 18 of 70 random defects, by 0.55 eV on average (19% of those formation energies) and up to 1.3. After two, a third round did so in 8 of 50 others, by 0.47 eV on average (23% of those formation energies) and up to 1.0. A state with fewer than two unpaired electrons had our DFT code's light search for lower electronic states, and its standard one lowered none of 180 such states. In 139 defects, VASP's r²SCAN levels on the same structures differed by 0.02 eV on average (0.8% of the first layer's HSE06 gap).", "notes": ["In a cell of twice the area, charge −1 relaxed to other bonds, which is part of its change there.", "The defect may have further levels in its own layer's wider gap, since a charge whose orbital lies in the bands of Si can't be kept on it here."], "conventions": "Edges, levels and orbitals count from each functional's own valence edge of Si, where that layer comes nearest to the defect. A formation energy has the Fermi level there, and exchanges atoms with H₂ molecules. Atoms keep their numbers in the clean stack. The near atoms' places count from the defect's centre, with z across the layers. Each is at its periodic image nearest that, so a bond may cross the cell's edge. An IAO charge is an atom's charge in our DFT code's intrinsic atomic orbitals. A distortion includes any shift of whole layers against each other, which so small a cell can exaggerate.", "band_edges_eV": {"HSE06": {"Si": {"valence": 0.0, "conduction": 1.13}, "amorphous ZrO₂": {"valence": -3.3, "conduction": 1.77}, "amorphous SiO₂": {"valence": -3.81, "conduction": 3.66}}, "HISS": {"Si": {"valence": 0.0, "conduction": 1.41}, "amorphous ZrO₂": {"valence": -3.71, "conduction": 2.15}, "amorphous SiO₂": {"valence": -4.33, "conduction": 4.21}}, "TASK": {"Si": {"valence": 0.0, "conduction": 1.0}, "amorphous ZrO₂": {"valence": -3.06, "conduction": 1.61}, "amorphous SiO₂": {"valence": -3.59, "conduction": 4.91}}, "r²SCAN": {"Si": {"valence": 0.0, "conduction": 0.76}, "amorphous ZrO₂": {"valence": -2.84, "conduction": 1.16}, "amorphous SiO₂": {"valence": -3.22, "conduction": 3.14}}, "G₀W₀ from HSE06, in the bulk crystal, on HSE06's scale, with no like correction to the defect's levels": {"known_error": "G₀W₀'s edges aren't shown to be better than the hybrids'. It has no vertex terms or vibrations, its gap of Si is 1.41 eV, or 26% over the 1.12 measured at room temperature, and a start from r²SCAN made seven crystals' gaps 6 to 15% narrower.", "Si": {"valence": -0.55, "conduction": 0.86}}}, "lowest held charges as the Fermi level rises through the gap of Si": {"HSE06": ["+1", "−1"], "HISS": ["+1", "−1"], "TASK": ["+1", "−1"], "r²SCAN": ["+1", "−1"]}, "charge_transition_levels": [{"charges": "+1/−1", "eV": {"HSE06": 0.45, "HISS": 0.62, "TASK": 0.08, "r²SCAN": 0.16}, "against Si": {"in the gap": ["HSE06", "HISS", "TASK", "r²SCAN"]}, "in_HSE06": {"both_charges_can_be_the_lowest": true, "mass_weighted_distortion_angstrom_root_u": 20.2, "that without the shift of the whole Si against the rest": 17.9, "note": "The two charges differ in their bonds, so the distortion and any relaxation energy include that rebonding, which may have a barrier.", "from the edges of Si, eV": {"over_valence": 0.45, "under_conduction": 0.67}, "from the edges of amorphous ZrO₂, eV": {"over_valence": 3.75, "under_conduction": 1.31}, "from the edges of amorphous SiO₂, eV": {"over_valence": 4.26, "under_conduction": 3.21}, "eV in a cell of twice the area": 0.43}}], "charge_states": [{"charge": "+1", "formation_energy_eV": {"HSE06": -0.14, "HISS": -0.33, "r²SCAN": 0.21}, "in_HSE06": {"net_spin_moment_mu_B": 0, "atoms": [{"atom": "H290", "bonds_angstrom": {"O157": 0.975}, "iao_charge": 0.4}], "new_bonds_angstrom": {"O157–H290": 0.97}, "largest_move_of_a_host_atom_angstrom": {"within 5 Å": 0.18, "beyond": 0.07}, "included_correction_for_periodic_images_eV": -0.01, "near_atoms_angstrom": {"H290": [0.0, 0.0, 0.0], "O157": [-0.36, 0.79, -0.44], "O194": [0.55, -1.71, 0.39], "Si203": [-0.41, 2.16, 0.56], "O113": [-0.02, 1.53, 1.99], "Si243": [-0.93, -2.46, 0.53], "O276": [-2.24, -1.51, 0.18], "Si228": [2.24, -1.59, 0.45], "Zr278": [-0.32, 0.86, -2.66], "O209": [2.54, -1.06, -1.08], "O235": [0.65, -0.97, -2.89], "O112": [2.56, -0.59, 1.69], "O145": [1.85, 1.57, -1.98], "O155": [0.56, 3.25, -0.12], "O180": [-1.94, 2.59, 0.71], "Si181": [1.96, -1.77, -2.44], "O186": [-2.47, 1.44, -2.33]}}, "change of HSE06's formation energy in a cell of twice the area, eV": 0.02, "higher_forms_without_the_electronic_search": {"r²SCAN": [{"eV_higher": 0.4, "net_spin_moment_mu_B": 0, "new_bonds_angstrom": {"O180–H290": 1.0}}, {"eV_higher": 0.57, "net_spin_moment_mu_B": 0, "new_bonds_angstrom": {"O186–H290": 0.98}, "broken_bonds_angstrom": {"O186–Zr278": 3.0}}]}}, {"charge": "−1", "formation_energy_eV": {"HSE06": 0.76, "HISS": 0.9, "r²SCAN": 0.52}, "in_HSE06": {"net_spin_moment_mu_B": 0, "atoms": [{"atom": "H290", "bonds_angstrom": {"Si243": 1.462}, "iao_charge": -0.16}, {"atom": "O145", "bonds_angstrom": {"Si198": 1.609, "Zr266": 2.016}, "bond_angles_degrees": [115.5], "iao_charge": -0.88, "iao_charge_in_the_clean_stack": -0.88}, {"atom": "Zr278", "bonds_angstrom": {"O157": 1.925, "O276": 2.088, "O235": 2.089, "O184": 2.139, "O186": 2.223, "O191": 2.328, "O226": 2.564}, "iao_charge": 1.68, "iao_charge_in_the_clean_stack": 1.66}, {"atom": "Si243", "bonds_angstrom": {"H290": 1.462, "O194": 1.631, "O111": 1.631, "O232": 1.631}, "bond_angles_degrees": [107.6, 108.5, 109.2, 110.3, 110.4, 110.8], "iao_charge": 1.55, "iao_charge_in_the_clean_stack": 1.84}, {"atom": "O276", "bonds_angstrom": {"Si131": 1.577, "Zr278": 2.088}, "bond_angles_degrees": [138.7], "iao_charge": -0.9, "iao_charge_in_the_clean_stack": -0.9}], "new_bonds_angstrom": {"Si243–H290": 1.46, "O276–Zr278": 2.09}, "broken_bonds_angstrom": {"O145–Zr278": 2.97, "Si243–O276": 3.58}, "largest_move_of_a_host_atom_angstrom": {"within 5 Å": 1.46, "beyond": 0.47}, "included_correction_for_periodic_images_eV": -0.1, "near_atoms_angstrom": {"O157": [-0.18, 0.93, -0.38], "H290": [-0.66, -1.55, 0.94], "Si203": [-0.38, 2.21, 0.56], "Zr278": [-0.88, 0.56, -2.14], "O276": [-2.18, -0.57, -0.95], "O113": [0.01, 1.67, 2.04], "O209": [2.4, -1.17, -1.07], "O235": [0.35, -1.01, -2.76], "Si243": [-0.12, -2.91, 0.82], "O145": [1.87, 1.66, -1.9], "O112": [2.57, -0.68, 1.69], "Si228": [2.64, -1.74, 0.44], "O180": [-1.96, 2.56, 0.72], "O194": [1.5, -2.88, 0.64], "O155": [0.48, 3.43, -0.08], "Si181": [1.74, -1.76, -2.44], "O232": [-0.77, -3.62, -0.5], "O184": [-0.71, 2.65, -2.55], "Si131": [-3.72, -0.69, -0.66], "O186": [-2.87, 1.48, -2.51], "Zr266": [0.97, 3.46, -2.04], "Si198": [3.48, 1.69, -1.83], "O191": [-2.2, -0.66, -3.62], "O111": [-0.46, -3.77, 2.16], "O226": [-0.11, 0.69, -4.58]}}, "change of HSE06's formation energy in a cell of twice the area, eV": -0.03, "higher_forms_without_the_electronic_search": {"r²SCAN": [{"eV_higher": 0.74, "net_spin_moment_mu_B": 0, "new_bonds_angstrom": {"Si243–H290": 1.48}}, {"eV_higher": 0.82, "net_spin_moment_mu_B": 0, "new_bonds_angstrom": {"Si131–H290": 1.45}, "broken_bonds_angstrom": {"Si131–O258": 2.71}}, {"eV_higher": 1.47, "net_spin_moment_mu_B": 0, "new_bonds_angstrom": {"Si222–H290": 1.5}}, {"eV_higher": 1.83, "net_spin_moment_mu_B": 0, "new_bonds_angstrom": {"Si257–H290": 1.52}}, {"eV_higher": 2.09, "net_spin_moment_mu_B": 0, "new_bonds_angstrom": {"Zr170–H290": 1.91, "Si203–H290": 1.68}}, {"eV_higher": 2.17, "net_spin_moment_mu_B": 0, "new_bonds_angstrom": {"Si154–H290": 1.71, "Zr170–H290": 1.88}}]}}], "charges_tried_and_not_held": {"r²SCAN": {"0": "an electron lay in the stack's own empty states, wholly or in part"}}, "agreement_of_the_functionals": {"formation_energies_of_one_sign": "1 of 2"}, "run_times": ["r²SCAN relaxation in our DFT code, 25 runs (289 to 290 atoms): 106 to 1,897 s each on 16 vCPUs (AMD EPYC, AMD EPYC 9755, Intel Xeon, Intel Xeon Platinum 8488C).", "search of the defect's forms with the learned potential PET-MAD, 2 runs (290 atoms): 423 to 481 s each on 16 vCPUs (AMD EPYC).", "r²SCAN single point with a search for lower states in our DFT code, 3 runs (289 to 290 atoms): 267 to 869 s each on 16 vCPUs (AMD EPYC, AMD EPYC 9755).", "r²SCAN rough single points on the proposed forms in our DFT code, 5 runs (290 atoms): 129 to 273 s each on 16 vCPUs (AMD EPYC, Intel Xeon).", "relaxations with a learned potential, and not DFT, 4 runs (290 atoms): 10 to 24 s each on one shared H100.", "HSE06 relaxation in our DFT code, 3 runs (289 to 290 atoms): 528 to 749 s each on 32 vCPUs (AMD EPYC, Intel Xeon).", "HSE06 single point with a search for lower states in our DFT code, 3 runs (289 to 290 atoms): 1,065 to 2,642 s each on 32 vCPUs (AMD EPYC, Intel Xeon).", "HISS single point with a search for lower states in our DFT code, 2 runs (290 atoms): 78 to 87 s each on one H100.", "HISS single point with a search for lower states in our DFT code (289 atoms): 1,199 s on 32 vCPUs (AMD EPYC).", "TASK single point with a search for lower states in our DFT code, 2 runs (290 atoms): 18 to 20 s each on one H100.", "TASK single point with a search for lower states in our DFT code (289 atoms): 371 s on 16 vCPUs (AMD EPYC).", "r²SCAN relaxation in our DFT code (289 atoms): 19 s on one H100.", "HSE06 relaxation in our DFT code, 3 runs (578 to 579 atoms): 58 to 82 s each on one H100."]}